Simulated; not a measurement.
{"formula": "Tl2SnS3", "space_group": "C2/m", "property": "the gap in a hybrid whose exact exchange follows the crystal's screening at every distance", "method": {"name": "a range-separated dielectric-dependent hybrid, starting from the crystal as relaxed in r²SCAN+rVV10", "program": "dft", "run_in": "DD-RSH-CAM with spin–orbit coupling", "in_general": "DD-RSH-CAM (Chen et al., 2018, Phys. Rev. Materials 2, 073803) has full exact exchange at short range, and at long range a share 1/ε∞, by r²SCAN. Elements beyond Ni bring spin–orbit coupling, except beside some lanthanides. Zero-point motion is omitted. On 37 semiconductors without O or Cu, at measured cells, its mean error was 0.16 eV, and plain HSE06's 0.22. Many oxides' gaps are 0.5 to 1 eV too wide. The DFT code gives the permittivity, the screening and the levels. Our own scripts fit the range, and find the band edges, taking levels between the k-mesh's points from a like hybrid of shorter range."}, "values": {"band_gap_by_DD-RSH-CAM_in_eV": 1.36, "excess_of_the_least_direct_gap_over_the_band_gap_by_DD-RSH-CAM_in_eV": 0.26, "electronic_permittivity_by_r²SCAN": 7.57, "inverse_range_of_the_screening_in_Å⁻¹": 1.2}, "structure": {"cell": {"a": 22.97, "b": 3.851, "c": 7.376, "beta": 93.69}, "sites": [["Tl", "4i", 0.0076, 0, 0.2535], ["Tl", "4i", 0.1614, 0, 0.7854], ["Sn", "4i", 0.3496, 0, 0.7224], ["S", "4i", 0.2172, 0, 0.2815], ["S", "4i", 0.4099, 0, 0.4742], ["S", "4i", 0.4139, 0, 0.9874]], "relaxed_in": "r²SCAN+rVV10", "starting_structure": "a measured one from the Crystallography Open Database"}, "notes_on_the_results": {"notes": ["The DFT code calculated the crystal as relaxed in r²SCAN+rVV10, with no atom moved, and made its orbitals self-consistent in the dielectric-dependent hybrid DD-RSH-CAM. Here its share of exact exchange falls from 100% at short range to 13.2% at long range, and the rest is PBE's. The share is half way down when two electrons are 0.40 Å apart.", "The share at long range is the inverse of the electronic permittivity, which by perturbation theory in r²SCAN is 7.57, the mean of the principal values 7.20, 7.74 and 7.76.", "The inverse range, μ = 1.20 Å⁻¹, is fitted to the screening, as calculated at 1362 wavevectors in the random-phase approximation on r²SCAN's bands.", "Band gap in DD-RSH-CAM, with spin–orbit coupling: 1.36 eV, indirect, from Γ to the zone-boundary point k = (0.5, 0.5, 0). The least direct gap is 1.62 eV, at Γ. Without the coupling the band gap is 1.57 eV. The change that the coupling makes was found on a coarser k-mesh. Here k is in the reciprocal axes of the conventional cell."]}, "run_times": {"this_calculation": ["r²SCAN DFPT permittivity and Born charges with their ground state (12 atoms, 80 k-points, further k-points of its own for the field's response): 91 s on 16 vCPUs (AMD EPYC).", "RPA@r²SCAN dielectric matrix at one q-point with its ground state (12 atoms, 4 k-points, 1,358 empty bands, 150 eV screening cutoff): 97 s on 16 vCPUs (Intel Xeon).", "DD-RSH-CAM single point, 2 runs (12 atoms): 31 s (15 k-points) and 4.6 min (64 k-points) on 16 vCPUs (Intel Xeon).", "DD-RSH-CAM's screened stand-in single point with band energies, 2 runs (12 atoms): 65 s (15 k-points, bands at 5 k-points) and 4.7 min (64 k-points, bands at 4 k-points) on 16 vCPUs.", "r²SCAN+SOC single point with band energies (12 atoms, 25 k-points, with a search for the band edges over many further k-points): 16 s on 16 vCPUs (Intel Xeon).", "DD-RSH-CAM+SOC single point (12 atoms, 15 k-points): 3.5 min on 16 vCPUs (Intel Xeon).", "DD-RSH-CAM's screened stand-in+SOC single point with band energies (12 atoms, 15 k-points, bands at 2 k-points): 11 min on 16 vCPUs (Intel Xeon).", "Together these used 7.6 vCPU-hours."]}}